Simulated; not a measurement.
{"title": "Ga in place of Si, by its depth in Si(001)-2×1, strained by −3.0% in its plane", "sort": "surface segregation", "process": "epitaxy on Si from the vapour, or its doping, pretreatment or contamination", "equation": "Ga (deep) + Si (shallow) → Ga (shallow) + Si (deep)", "surface": "Si(001)-2×1, strained by −3.0% in its plane: rows of dimers, eight to a cell. It is clean.", "series": [{"series": "surface segregation, as the dopant changes (crystal: Si; face: (001)-2×1; cover: none; strain: strained by −3.0% in its plane)", "what_changes": "the dopant", "here": "Ga"}, {"series": "surface segregation, as the strain changes (dopant: Ga; crystal: Si; face: (001)-2×1; cover: none)", "what_changes": "the strain", "here": "strained by −3.0% in its plane"}, {"series": "surface segregation, as the crystal changes (dopant: Ga; face: (001)-2×1; cover: none; strain: strained by −3.0% in its plane)", "what_changes": "the crystal", "here": "Si"}, {"series": "surface segregation, as the cover changes (dopant: Ga; crystal: Si; face: (001)-2×1; strain: strained by −3.0% in its plane)", "what_changes": "the cover", "here": "none"}], "method": {"slab": "The slab has 14 atomic layers, and was built, before its strain, at the bulk's r²SCAN+rVV10 lattice constants. Its lowest two layers are held, as is the underside's ending of H. The top's reconstruction and cover were chosen, and weren't tested against others. The dopant was relaxed from the lattice's sites. No other form, such as an interstitial, was searched for. For this record DFT relaxed all but the 64 held atoms of the slab's 256 (GaSi₂₂₃H₃₂), in a periodic cell of 14.91 by 14.91 Å at 90° (2.22 nm²) that is 32.5 Å high.", "dft": "Plane-wave PAW DFT in our DFT code, with a cutoff of 510 eV (around which the plane waves fade out), the single k-point (0.25, 0.25), Gaussian smearing of 0.02 eV and a dipole correction. Structures were converged on r²SCAN+rVV10's own forces, to 0.03 eV/Å unless a doubt says otherwise, by our optimiser, in which a learned potential only chooses the next point. Each energy is then a single point with a search for lower electronic states, magnetic ones included. The values in HSE06-D3(BJ), rev-vdW-DF2 and RPBE are such single points on r²SCAN+rVV10's structures, and not those methods' own minima or saddles. RPBE has no dispersion term, so can put a state that dispersion binds, as it does a large adsorbed molecule, far too high.", "search": "Each slab was relaxed by DFT from the built lattice, with no search for rebuilt forms, so a lower form may exist.", "warnings": "The optimiser's points go through the program's interface for dynamics, which can warn of a trajectory's energy whenever the search jumps to an unrelated structure. A real change of electronic state at a given structure shows against its single point, and is then listed as a doubt."}, "known_errors": ["This sort of step missed our check against measurements. Against 6 measured segregation enthalpies on Si(001) and Ge(001), r²SCAN+rVV10 was off by 0.29 eV on average (53% of their mean size), and too low in 4. On the same structures the error was 0.30 eV (53%) in HSE06-D3(BJ), 0.26 eV (47%) in rev-vdW-DF2, 0.28 eV (51%) in RPBE. Of 9 differences over 0.3 eV between those cases, r²SCAN+rVV10 had the right sign in 8, and was off by 0.39 eV (72%) on average. The references are all one laboratory's, from growth that may not have reached equilibrium, and no compound was checked.", "On our structures, mostly of non-metals, VASP's single points repeated 133 of r²SCAN+rVV10's barriers to 0.008 eV on average (1% of their mean size), and 159 reaction energies to 0.012 eV (1%). A finer k-mesh moved such values by under 0.01 eV on average (under 1%), and by 0.17 eV at most.", "Segregation energies can depend more on the k-mesh than that average, where the dopant gives a carrier. A dopant can also give its carrier to the surface's own states, and its energy then needn't have levelled off by the deep reference's layer.", "Energies are electronic ones, extrapolated to no smearing, with no zero-point, thermal or entropy terms and no spin–orbit coupling. They hold for this slab and coverage, and the slab's size wasn't varied for this case."], "doubts": ["Some of these results are doubtful; see the notes after them."], "values": [{"quantity": "segregation energy to the top atomic layer", "definition": "The neutral slab's energy with the Ga atom there, less that with it in the ninth atomic layer, so it's negative where the shallower site is favoured. There is one Ga atom to 222 Å² of the face, so neither state is the dilute bulk's. A state whose carrier was spread out was also relaxed from the structure and moments of one in which it's trapped.", "eV": {"r²SCAN+rVV10": -1.02, "HSE06-D3(BJ)": -1.24, "rev-vdW-DF2": -0.83, "RPBE": -0.81}, "agreement": "The slab's 3 methods with dispersion agree on the sign, and span 0.41 eV, or 40% of r²SCAN+rVV10's value. RPBE, without dispersion, has the same sign as r²SCAN+rVV10."}, {"quantity": "segregation energy to the second atomic layer", "definition": "As for the value before, at this site.", "eV": {"r²SCAN+rVV10": -0.44, "HSE06-D3(BJ)": -0.6, "rev-vdW-DF2": -0.31, "RPBE": -0.29}, "agreement": "The slab's 3 methods with dispersion agree on the sign, and span 0.29 eV, or 66% of r²SCAN+rVV10's value. RPBE, without dispersion, has the same sign as r²SCAN+rVV10."}, {"quantity": "segregation energy to the third atomic layer (between the dimer rows)", "definition": "As for the value before, at this site.", "eV": {"r²SCAN+rVV10": -0.23, "HSE06-D3(BJ)": -0.26, "rev-vdW-DF2": -0.25, "RPBE": -0.28}, "agreement": "The slab's 3 methods with dispersion agree on the sign, and span 0.03 eV, or 13% of r²SCAN+rVV10's value. RPBE, without dispersion, has the same sign as r²SCAN+rVV10."}, {"quantity": "segregation energy to the third atomic layer (under a dimer row)", "definition": "As for the value before, at this site.", "eV": {"r²SCAN+rVV10": -0.48, "HSE06-D3(BJ)": -0.59, "rev-vdW-DF2": -0.33, "RPBE": -0.29}, "agreement": "The slab's 3 methods with dispersion agree on the sign, and span 0.26 eV, or 54% of r²SCAN+rVV10's value. RPBE, without dispersion, has the same sign as r²SCAN+rVV10."}, {"quantity": "segregation energy to the fourth atomic layer (between the dimer rows)", "definition": "As for the value before, at this site.", "eV": {"r²SCAN+rVV10": -0.15, "HSE06-D3(BJ)": -0.18, "rev-vdW-DF2": -0.16, "RPBE": -0.17}, "agreement": "The slab's 3 methods with dispersion agree on the sign, and span 0.03 eV, or 20% of r²SCAN+rVV10's value. RPBE, without dispersion, has the same sign as r²SCAN+rVV10."}, {"quantity": "segregation energy to the fourth atomic layer (under a dimer row)", "definition": "As for the value before, at this site.", "eV": {"r²SCAN+rVV10": -0.11, "HSE06-D3(BJ)": -0.22, "rev-vdW-DF2": 0.0, "RPBE": 0.02}, "agreement": "The slab's 3 methods with dispersion span 0.22 eV, or 200% of r²SCAN+rVV10's value."}, {"quantity": "segregation energy to the sixth atomic layer", "definition": "As for the value before, at this site.", "eV": {"r²SCAN+rVV10": -0.03, "HSE06-D3(BJ)": -0.04, "rev-vdW-DF2": -0.03, "RPBE": -0.03}, "agreement": "The slab's 3 methods with dispersion agree on the sign, and span 0.01 eV."}], "notes": ["HSE06-D3(BJ)'s values are less sure, since the program warned of the state “Ga in the top atomic layer”, the state “Ga in the second atomic layer”, the state “Ga in the third atomic layer (between the dimer rows)”, the state “Ga in the third atomic layer (under a dimer row)”, the state “Ga in the fourth atomic layer (between the dimer rows)”, the state “Ga in the fourth atomic layer (under a dimer row)”, the state “Ga in the sixth atomic layer” and the state “Ga in the ninth atomic layer” (dispersion reference change, gap may close)."], "states": {"about": "All of these are r²SCAN+rVV10's, unless a key names another method. An atom's number is its place in the cell, and a bonded neighbour is any atom within about 1.3 times the sum of the covalent radii, which at a saddle can be a mere contact. Bader's charges are left out where their basins were doubtful, and on a slab with covalent bonds between like atoms, where their signs can mislead. Löwdin's are on another scale, and are too positive by the electrons that their orbitals miss, as their mean shows. Atoms' moments are Hirshfeld's. A slab's gap and edges are those of the whole thin slab at its k-points, surface states and underside included, so they aren't the material's own. Those points omit Γ, so they can overstate even the slab's gap, and serve only to compare states. The dipole is the whole cell's, and is positive where its positive end is on top.", "each": [{"state": "Ga in the top atomic layer", "formula": "GaSi₂₂₃H₃₂", "forms_relaxed_by_dft": 2, "bonded_neighbours_Å": {"Ga11": "Si23 2.35, Si27 2.35, Si12 2.38"}, "loewdin_charges_e": {"Ga11": 0.08, "mean of all atoms": 0.04}, "moments_muB": {"cell": 1.0, "Si12": 0.57}, "gap_eV": {"r²SCAN+rVV10": 0.66, "HSE06-D3(BJ)": 1.04}, "band_edges_from_the_vacuum_eV": {"r²SCAN+rVV10": {"highest_filled": -5.16, "lowest_empty": -4.5}, "HSE06-D3(BJ)": {"highest_filled": -5.34, "lowest_empty": -4.3}}, "dipole_e_Å": -0.17, "positions_Å": "Ga11 8.43 7.46 24.67; Si12 10.80 7.46 24.93; Si23 7.49 5.54 23.68; Si27 7.49 9.37 23.68"}, {"state": "Ga in the second atomic layer", "formula": "GaSi₂₂₃H₃₂", "forms_relaxed_by_dft": 5, "bonded_neighbours_Å": {"Ga23": "Si11 2.31, Si7 2.36, Si38 2.38, Si39 2.72"}, "loewdin_charges_e": {"Ga23": -0.1, "mean of all atoms": 0.04}, "moments_muB": {"cell": 1.0, "Si12": 0.5}, "gap_eV": {"r²SCAN+rVV10": 0.54, "HSE06-D3(BJ)": 0.88}, "band_edges_from_the_vacuum_eV": {"r²SCAN+rVV10": {"highest_filled": -5.2, "lowest_empty": -4.66}, "HSE06-D3(BJ)": {"highest_filled": -5.38, "lowest_empty": -4.51}}, "dipole_e_Å": -0.22, "positions_Å": "Si7 8.04 3.37 25.38; Si11 8.25 7.20 24.35; Ga23 7.26 5.14 24.03; Si38 5.56 5.50 22.40; Si39 9.29 5.81 22.37"}, {"state": "Ga in the third atomic layer (between the dimer rows)", "formula": "GaSi₂₂₃H₃₂", "forms_relaxed_by_dft": 3, "bonded_neighbours_Å": {"Ga38": "Si23 2.37, Si22 2.37, Si54 2.42, Si58 2.42"}, "loewdin_charges_e": {"Ga38": -0.22, "mean of all atoms": 0.04}, "moments_muB": {"cell": 1.0}, "gap_eV": {"r²SCAN+rVV10": 0.08, "HSE06-D3(BJ)": 0.24}, "band_edges_from_the_vacuum_eV": {"HSE06-D3(BJ)": {"highest_filled": -5.48, "lowest_empty": -5.24}}, "dipole_e_Å": -0.39, "positions_Å": "Si22 3.62 5.74 23.82; Si23 7.57 5.44 23.82; Ga38 5.59 5.59 22.52; Si54 5.56 3.74 20.97; Si58 5.63 7.44 20.97"}, {"state": "Ga in the third atomic layer (under a dimer row)", "formula": "GaSi₂₂₃H₃₂", "forms_relaxed_by_dft": 2, "bonded_neighbours_Å": {"Ga39": "Si59 2.37, Si55 2.44, Si24 2.51, Si23 2.51, Si11 2.80, Si8 2.97"}, "loewdin_charges_e": {"Ga39": -0.16, "mean of all atoms": 0.04}, "moments_muB": {"cell": 1.0, "Si12": 0.45}, "gap_eV": {"r²SCAN+rVV10": 0.54, "HSE06-D3(BJ)": 0.84}, "band_edges_from_the_vacuum_eV": {"r²SCAN+rVV10": {"highest_filled": -5.16, "lowest_empty": -4.62}, "HSE06-D3(BJ)": {"highest_filled": -5.32, "lowest_empty": -4.48}}, "dipole_e_Å": -0.19, "positions_Å": "Si8 10.19 3.77 24.47; Si11 8.22 7.28 24.40; Si23 7.38 5.26 23.90; Si24 11.32 5.63 23.91; Ga39 9.33 5.69 22.38; Si55 9.27 3.80 20.85; Si59 9.39 7.45 20.79"}, {"state": "Ga in the fourth atomic layer (between the dimer rows)", "formula": "GaSi₂₂₃H₃₂", "forms_relaxed_by_dft": 3, "bonded_neighbours_Å": {"Ga58": "Si75 2.36, Si74 2.37, Si38 2.40, Si42 2.40"}, "loewdin_charges_e": {"Ga58": -0.23, "mean of all atoms": 0.04}, "moments_muB": {"cell": 0.98}, "gap_eV": {"r²SCAN+rVV10": 0.07, "HSE06-D3(BJ)": 0.2}, "band_edges_from_the_vacuum_eV": {"HSE06-D3(BJ)": {"highest_filled": -5.4, "lowest_empty": -5.19}}, "dipole_e_Å": -0.31, "positions_Å": "Si38 5.61 5.58 22.50; Si42 5.59 9.33 22.50; Ga58 5.64 7.45 21.00; Si74 3.80 7.47 19.50; Si75 7.44 7.44 19.48"}, {"state": "Ga in the fourth atomic layer (under a dimer row)", "formula": "GaSi₂₂₃H₃₂", "forms_relaxed_by_dft": 2, "bonded_neighbours_Å": {"Ga59": "Si76 2.34, Si75 2.36, Si39 2.37, Si43 2.49"}, "loewdin_charges_e": {"Ga59": -0.22, "mean of all atoms": 0.04}, "moments_muB": {"cell": 1.0, "Si15": 0.44}, "gap_eV": {"r²SCAN+rVV10": 0.53, "HSE06-D3(BJ)": 0.84}, "band_edges_from_the_vacuum_eV": {"r²SCAN+rVV10": {"highest_filled": -5.12, "lowest_empty": -4.59}, "HSE06-D3(BJ)": {"highest_filled": -5.26, "lowest_empty": -4.42}}, "dipole_e_Å": -0.14, "positions_Å": "Si39 9.30 5.68 22.29; Si43 9.38 9.58 22.34; Ga59 9.40 7.57 20.88; Si75 7.45 7.50 19.55; Si76 11.30 7.48 19.51"}, {"state": "Ga in the sixth atomic layer", "formula": "GaSi₂₂₃H₃₂", "forms_relaxed_by_dft": 3, "bonded_neighbours_Å": {"Ga87": "Si102 2.34, Si103 2.35, Si71 2.36, Si75 2.37"}, "loewdin_charges_e": {"Ga87": -0.25, "mean of all atoms": 0.04}, "moments_muB": {"cell": 0.97}, "gap_eV": {"r²SCAN+rVV10": 0.06, "HSE06-D3(BJ)": 0.19}, "band_edges_from_the_vacuum_eV": {"HSE06-D3(BJ)": {"highest_filled": -5.36, "lowest_empty": -5.17}}, "dipole_e_Å": -0.28, "positions_Å": "Si71 7.44 3.72 19.55; Si75 7.34 7.47 19.55; Ga87 7.42 5.59 18.11; Si102 5.58 5.61 16.66; Si103 9.34 5.58 16.74"}, {"state": "Ga in the ninth atomic layer", "formula": "GaSi₂₂₃H₃₂", "forms_relaxed_by_dft": 3, "bonded_neighbours_Å": {"Ga139": "Si122 2.34, Si123 2.35, Si151 2.36, Si155 2.36"}, "loewdin_charges_e": {"Ga139": -0.25, "mean of all atoms": 0.04}, "moments_muB": {"cell": 0.95}, "gap_eV": {"r²SCAN+rVV10": 0.06, "HSE06-D3(BJ)": 0.18}, "band_edges_from_the_vacuum_eV": {"HSE06-D3(BJ)": {"highest_filled": -5.36, "lowest_empty": -5.18}}, "dipole_e_Å": -0.21, "positions_Å": "Si122 5.57 7.48 15.33; Si123 9.33 7.44 15.39; Ga139 7.47 7.45 13.96; Si151 7.48 5.59 12.52; Si155 7.45 9.33 12.52"}]}, "notes_on_the_results": {"doubts": ["In the deep reference the dopant's carrier is spread out, while with the dopant in some shallower sites it's trapped on one other atom. Those values include that trapping, which a hybrid tends to favour."]}, "run_times": ["r²SCAN+rVV10 relaxation in our DFT code, with the learned potential PET-MAD choosing the steps, 9 runs (256 atoms): 609 to 1,761 s each on 16 vCPUs (AMD EPYC, Intel Xeon).", "r²SCAN+rVV10 single point in our DFT code, with a search for lower electronic states, 23 runs (256 atoms): 302 to 1,281 s each on 16 vCPUs (AMD EPYC, AMD EPYC 9755, Intel Xeon, Intel Xeon 6975P-C).", "a run of our DFT code that needed more memory, 14 runs (256 atoms): 355 to 1,698 s each on 16 vCPUs (AMD EPYC, Intel Xeon).", "r²SCAN+rVV10 relaxation in our DFT code, with the learned potential PET-MAD choosing the steps, 14 runs (256 atoms): 228 to 1,321 s each on 32 vCPUs (AMD EPYC, Intel Xeon).", "rev-vdW-DF2 single point in our DFT code, with a search for lower electronic states, 8 runs (256 atoms): 262 to 1,045 s each on 16 vCPUs (AMD EPYC, Intel Xeon).", "RPBE single point in our DFT code, with a search for lower electronic states, 8 runs (256 atoms): 198 to 637 s each on 16 vCPUs (AMD EPYC, AMD EPYC 9755, Intel Xeon, Intel Xeon 6975P-C).", "HSE06-D3(BJ) single point in our DFT code, with a search for lower electronic states, 8 runs (256 atoms): 34 to 57 s each on one H100."]}